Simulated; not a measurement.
{"formula": "Y2Co3P4", "space_group": "P-4m2", "property": "electric field gradients and quadrupole couplings", "method": {"name": "r²SCAN", "program": "dft", "known_error": "In our tests on 74 crystals, none a known magnet or with a U, 83 quadrupole couplings lay typically 10% from the measured ones, but small ones can be far off, and in four salts with nearly degenerate d orbitals Fe's Mössbauer splittings were mostly 1.6 to 3 times too large."}, "notes": ["The gradients are for atoms at rest. Vzz is the tensor's principal value of largest size. A coupling is the size of eQVzz/h, for the isotope's tabulated quadrupole moment Q (Stone, IAEA, INDC(NDS)-0833, 2021). A site's number counts its element's sites in the structure's order.", "The gradients are those of the magnetic state, whose order, uneven filling of the orbitals or slight distortion can give a site a gradient or an asymmetry that the structure's symmetry forbids. Where it makes a site's atoms differ, the largest is given. An NQR line leaves out the hyperfine field of that order, which would split it.", "The remaining notes are on the crystal's structure and ground state.", "r²SCAN puts the magnetic metals Cr, Fe and Co too low in energy beside many of their compounds, so one that has been made can seem unstable, most of all where that element is among its competing phases.", "r²SCAN can give a metal moments that are too large, or that the real one lacks, and can choose the wrong order."], "caution": "Some of these results are doubtful; see the notes after them.", "structure": {"cell": {"a": 3.83, "c": 9.125}, "sites": [["Y", "2g", 0, 0.5, 0.2624], ["Co", "1a", 0, 0, 0], ["Co", "1b", 0.5, 0.5, 0], ["Co", "1c", 0.5, 0.5, 0.5], ["P", "2g", 0, 0.5, 0.6159], ["P", "2g", 0, 0.5, 0.8762]], "relaxed_in": "r²SCAN", "starting_structure": "a calculated one, made by putting other elements into a structure from the Materials Project or the Crystallography Open Database and relaxing it with the learned potential PET-OMat"}, "values": {"sites": {"Y": {"Vzz_1e21_V_per_m2": 2.35, "asymmetry": 0.58}, "Co1": {"Vzz_1e21_V_per_m2": -3.7, "asymmetry": 0.0, "Vzz_axis": "along c", "isotope": "59Co", "quadrupole_coupling_size_MHz": 37.6, "highest_NQR_line_MHz": 8.05}, "Co2": {"Vzz_1e21_V_per_m2": -2.27, "asymmetry": 0.0, "Vzz_axis": "along c", "isotope": "59Co", "quadrupole_coupling_size_MHz": 23.1, "highest_NQR_line_MHz": 4.95}, "Co3": {"Vzz_1e21_V_per_m2": -1.34, "asymmetry": 0.0, "Vzz_axis": "along c", "isotope": "59Co", "quadrupole_coupling_size_MHz": 13.6, "highest_NQR_line_MHz": 2.91}, "P1": {"Vzz_1e21_V_per_m2": 7.03, "asymmetry": 0.41}, "P2": {"Vzz_1e21_V_per_m2": 5.25, "asymmetry": 0.11}}}, "ground_state": {"method": "r²SCAN", "program": "dft", "energy_above_hull_meV_per_atom": 52, "magnetic_order": "ferrimagnetic", "kind_of_order_is_decided_in_this_method": false}, "notes_on_the_results": {"notes": ["By Löwdin's projections, Co1's d orbitals hold 8.03 electrons, and dxy + dx²−y² − (dxz + dyz)/2 − dz² is −0.18, with z along the axis of Vzz; Co2's d orbitals hold 8.02 electrons, and dxy + dx²−y² − (dxz + dyz)/2 − dz² is −0.11, with z along the axis of Vzz; Co3's d orbitals hold 8.02 electrons, and dxy + dx²−y² − (dxz + dyz)/2 − dz² is −0.07, with z along the axis of Vzz. These counts move charge from anions to cations, so they compare only between sites with like neighbours, and to about 0.03 electron. A positive imbalance makes Vzz more positive, but uneven p orbitals, which aren't counted, often outweigh it.", "At Y, P1 and P2, a coarser mesh of k-points may change the gradient by up to a quarter, or by 0.04 × 10²¹ V/m² where it is small.", "The remaining notes are on the crystal's structure and ground state.", "The magnetic order is undecided, since the lowest states are too close to rank with confidence."]}, "run_times": {"this_property": ["r²SCAN single point with electric field gradients, 2 runs (9 atoms, spin-polarised): 53 s (1,440 k-points) and 1.7 min (2,904 k-points) on 16 vCPUs (AMD EPYC).", "r²SCAN single point (9 atoms, 648 k-points, spin-polarised): 1.9 min on 4 vCPUs (AMD EPYC).", "Together these used 49 vCPU-minutes."]}}